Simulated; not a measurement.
{"formula": "AgAuSn4", "space_group": "P2/m", "property": "orbital make-up of the electronic states", "method": {"name": "r²SCAN, with Löwdin's projections of the states", "program": "our DFT code", "known_error": "In our tests on 61 crystals, our DFT code and VASP agreed within 0.05 eV on a centre and 1 point on a share nine times in ten, but another choice of orbitals often changes a share by 10 to 60% of itself, and typically moves a centre by 0.1 eV, or by 0.3 for an early metal's d and 0.7 for a metal's p."}, "notes": ["Our DFT code projects the states on free atoms' orbitals, made orthogonal by Löwdin's method, and our own script averages over energy, so counts and shares are approximate.", "A shell's centre is the mean energy of the middle 80% of its filled states, over all its element's atoms, and its marks are the means around their 10% and 90% points. Its count includes its share of the bonds, so a formally empty shell has one too.", "Energies are from the Fermi level, and states are counted down to −12 eV, or −17 for Sn 5s and Sn 5p. A shell may have gaps between its marks, so its centre is a mean and needn't be a level. Weight in a distant band can pull a mark far out, and the centre too.", "Densities of states are of both spins, and are converged to about 5%, except beside narrow peaks and in dips. Those at the Fermi level are averaged over about 0.1 eV, so beside a steep edge they take in its tail.", "The rest of the states lies in shells that aren't named, such as most elements' outer s, or in no orbital, as between the atoms. Most metals' empty p shells aren't projected on, so their neighbours' counts and shares take in part of that weight.", "These states are calculated without spin–orbit coupling, which would split Au 5d and Sn 5p.", "The remaining notes are on the crystal's structure and ground state.", "r²SCAN puts grey tin, the reference for Sn, about 0.1 eV per atom too far below white tin, the metal (against the real difference in Mehl et al., arXiv:2010.07168). So a metal's formation energy can be about 0.1 eV too high for each Sn atom, as our fit to measured intermetallics also finds, with a wide scatter. That changes its energy above the hull only where elemental Sn is a competing phase."], "values": {"filled_shells": {"Ag 4d": {"electrons_per_atom": 9.7, "centre_eV": -5.49, "lower_mark_eV": -6.3, "upper_mark_eV": -4.5}, "Au 5d": {"electrons_per_atom": 9.6, "centre_eV": -5.32, "lower_mark_eV": -6.5, "upper_mark_eV": -3.9}, "Sn 5s": {"electrons_per_atom": 1.7, "centre_eV": -6.98, "lower_mark_eV": -9.8, "upper_mark_eV": -1.8}, "Sn 5p": {"electrons_per_atom": 2.5, "centre_eV": -3.36, "lower_mark_eV": -7.6, "upper_mark_eV": -0.6}}, "states_at_the_fermi_level_per_eV_per_atom": 0.43, "mean_states_per_eV_per_atom_in_ranges_from_the_fermi_level": {"−1.5 to 0 eV": 0.42, "−0.3 to 0 eV": 0.45, "0 to 0.3 eV": 0.41, "0 to 1.5 eV": 0.37}, "shares_at_the_fermi_level_percent": {"Sn 5p": 67, "Sn 5s": 19, "Au 5d": 4, "Ag 4d": 3, "the rest": 7}, "states_at_the_fermi_level_per_eV_per_atom_of_its_element": {"Ag 4d": 0.087, "Au 5d": 0.11, "Sn 5s": 0.12, "Sn 5p": 0.43}}, "structure": {"cell": {"a": 4.777, "b": 4.69, "c": 6.818, "beta": 94.22}, "sites": [["Ag", "1a", 0, 0, 0], ["Au", "1h", 0.5, 0.5, 0.5], ["Sn", "2m", 0.482, 0, 0.7513], ["Sn", "2n", 0.0153, 0.5, 0.744]], "relaxed_in": "r²SCAN", "starting_structure": "a calculated one from the Alexandria database"}, "ground_state": {"method": "r²SCAN", "program": "our DFT code", "energy_above_hull_meV_per_atom": 96, "magnetic_order": "none"}, "notes_on_the_results": {"notes": ["Within 1.5 eV of the Fermi level the density of states, per eV and atom and averaged over about 0.1 eV, is highest (0.46) at −0.10 eV. Within 1.5 eV of the Fermi level it is lowest (0.30) at +1.00 eV.", "The remaining notes are on the crystal's structure and ground state.", "The crystal's relaxation began in space group P-1 with 6 atoms in the primitive cell, and ended within 0.03 Å of the higher symmetry of space group P2/m."]}, "run_times": {"this_property": ["Our DFT code, r²SCAN single point with density of states (6 atoms, 384 k-points, 1,960-point k-mesh for the density of states): 29 s on 16 vCPUs (AMD EPYC)."]}}